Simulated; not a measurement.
{"formula": "BiNF3", "space_group": "C2/c", "property": "refractive index and optical absorption", "method": {"name": "r²SCAN with spin–orbit coupling, by independent particles, with the shift that would give HSE06's gap without the coupling, and without excitons, local fields or phonons", "program": "dft", "known_error": "In our tests it missed 15 measured gaps of compounds of Tl, Pb or Bi by 0.4 eV on average, mostly too low, and eight refractive indices were 4% too high."}, "notes": ["Each transition is smeared by 0.1 eV, which limits how well an onset is placed.", "Local fields would lower the index and the absorption most for light polarised perpendicular to its layers. In our tests on four layered semiconductors, that index less the one within the layers was 0.2 to 0.6 too high, so a large birefringence may be half the real one, and a small one many times too small or of the wrong sign.", "The remaining notes are on the crystal's structure and ground state.", "Without spin–orbit coupling, the gap in r²SCAN of a compound of Pb, Bi or Po can be far wider than the real one, as it is in PbTe and Bi₂Te₃.", "With spin–orbit coupling a gap in r²SCAN is usually too narrow, so it needn't be nearer the real one than the gap without."], "caution": "The crystal's structure or ground state is in some doubt; see the notes after the results.", "values": {"refractive_index_at_long_wavelengths": 1.66, "electronic_permittivity": 2.75, "refractive_index_at_589_nm": 1.68, "refractive_index_at_589_nm_by_polarisation": {"at 33° from a": 1.63, "at 47° from c": 1.67, "along b": 1.74}, "birefringence_at_long_wavelengths": 0.103, "birefringence_at_589_nm": 0.109, "abbe_number": 37, "onset_of_direct_absorption_at_1_per_μm_eV": 5.87, "onset_above_band_gap_eV": 0.01, "onset_of_direct_absorption_at_10_per_μm_eV": 6.06, "direct_absorption_at_589_nm_per_μm": 0, "efficiency_of_an_ideal_solar_cell_0.5_μm_thick_by_direct_absorption_percent": 0.0}, "structure": {"cell": {"a": 12.128, "b": 11.045, "c": 5.247, "beta": 103.87}, "sites": [["Bi", "8f", 0.1541, 0.1196, 0.5312], ["N", "4e", 0, 0.5629, 0.25], ["N", "4e", 0, 0.6618, 0.25], ["F", "8f", 0.0755, 0.082, 0.0987], ["F", "8f", 0.182, 0.2842, 0.2948], ["F", "8f", 0.2591, -0.0016, 0.8882]], "relaxed_in": "r²SCAN", "starting_structure": "a calculated one from the Alexandria database"}, "ground_state": {"method": "r²SCAN", "program": "dft", "energy_above_hull_meV_per_atom": 104, "magnetic_order": "none"}, "notes_on_the_results": {"notes": ["Every transition is moved up by 0.90 eV, which without the coupling would make the least direct gap 6.58 eV, as in HSE06. The coupling narrows r²SCAN's least direct gap by 0.72 eV, to 4.96 eV, which the shift makes 5.86 eV. The band gap is taken as 5.86 eV too, since the change in r²SCAN's would leave the one in HSE06 at 5.88 eV, above that direct gap.", "The polarisations' onsets lie close together: their spread, from where one reaches 1 per μm to where all do, is 0.05 eV.", "Up to 13 eV, the mean ε₂, smoothed by 0.1 eV, has peaks of 3.2 at 6.6 eV, 2.9 at 8.7 eV and 3.3 at 9.9 eV.", "Without the coupling, by the same functional and shift, absorption would reach 1 per μm at 6.61 eV, which is 0.04 eV above its band gap of 6.57 eV; the spread between polarisations would be 0.10 eV; the index at 589 nm would be 1.66; the Abbe number would be 43.9; a film's efficiency would be 0.0%.", "The remaining notes are on the crystal's structure and ground state.", "The crystal's relaxation moved far from the starting structure."]}, "run_times": {"this_property": ["r²SCAN single point (20 atoms, 30 k-points): 13 s on 4 vCPUs (AMD EPYC).", "r²SCAN single point (20 atoms, 120 k-points): 11 s on 16 vCPUs (AMD EPYC).", "HSE06 single point with band energies (20 atoms, 24 k-points, bands at 5 k-points): 22 s on 16 vCPUs (AMD EPYC).", "r²SCAN+SOC single point with band energies (20 atoms, 30 k-points, with a search for the band edges over many further k-points): 23 s on 16 vCPUs (AMD EPYC).", "r²SCAN+SOC single point with independent-particle optics (20 atoms, 90 k-points, 720-point k-mesh for the optics, 312 bands): 14 min on 16 vCPUs (AMD EPYC).", "r²SCAN single point with independent-particle optics (20 atoms, 90 k-points, 720-point k-mesh for the optics, 156 bands): 76 s on 16 vCPUs (AMD EPYC).", "r²SCAN single point with independent-particle optics (20 atoms, 48 k-points, 24-point k-mesh for the optics, 156 bands, k·p interpolation between the k-points): 84 s on 4 vCPUs (AMD EPYC).", "Together these used 4.5 vCPU-hours."]}}